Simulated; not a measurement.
{"material": "amorphous Al₇₀Ta₃₀ oxide", "family": "amorphous high-κ oxides", "design": {"base": "Al", "second": "Ta", "second_percent": 30, "third": null, "third_percent": 0, "fourth": null, "fourth_percent": 0, "nitrogen": 0}, "nominal_atomic_percent": {"Al": 25.0, "O": 64.29, "Ta": 10.71}, "method": "The learned potential PET-MAD-S 1.6 cooled 6 melts of about 101 atoms (starting temperature 3800 to 4300 K) at 83 to 95 K/ps, with its pressure corrected to DFT's, to 45% of their starting temperature, and then to 300 K in a few ps. r²SCAN+rVV10 then relaxed each glass's atoms and volume at 0 K. Springs kept the hot anions from pairing. So fast a quench leaves more disorder than a real glass has, and the composition may really crystallise or unmix. VASP then calculated the cells in r²SCAN+rVV10 at one k-point, without spin. A cell counts as relaxed if no force is over 0.15 eV/Å. A learned potential proposes how the ions follow a strain or a field, and directions in which it slides are pinned. That can leave one cell's modulus a fifth too high. The moduli are Voigt's averages, an upper bound. Neighbours are counted within 1.32 times the cation's usual distance to its three nearest anions, and their means are over the cations. The mean bond length averages each kind of bond's median. The formation energy is from the elements' crystals and molecules, whose runs had their own cutoff and k-meshes, with no correction. The electrons' responses are plain r²SCAN's. The spectrum is of independent electrons on a finer mesh, with the empty bands raised by HSE06's shift. Tauc's line is fitted where α is 30,000 to 200,000 per cm, and no gap is given where it ends well below the cells' lowest transitions. The index is at 633 nm, from ε∞ in a finite field, with that spectrum's dispersion.", "check_against_measurements": {"summary": "Against measurements on dense films and bulk glasses of oxides and oxynitrides, this method's mean error, and its root-mean-square error in a change, were: density 1% low and 5% (45 cases); Young's modulus 18% low and 21% (29 cases); index 1% high and 3% (34 cases); dielectric constant κ 3% low and 37% (76 cases); Tauc gap 13% low and 23% (31 cases, and 1 with no value). Over amorphous materials of all sorts, they were 1% high and 2% for 50 bond lengths, and 1% high and 13% for 53 coordination numbers. No formation energy or thermal conductivity was compared.", "properties": {"density": {"bar": "met", "least_change_taken_as_resolved": "12%"}, "Young's modulus": {"bar": "missed, with an error in a change of 21% (23% among films), against a bar of 11% and 64% for predicting no change", "least_change_taken_as_resolved": "26%"}, "refractive index": {"bar": "missed, with an error in a change of 4.1% among films, against a bar of 3.5% and 19% for predicting no change", "least_change_taken_as_resolved": "7%"}, "dielectric constant κ": {"bar": "missed, with an error in a change of 37% (45% among films), against a bar of 15% and 90% for predicting no change", "least_change_taken_as_resolved": "57%"}, "Tauc gap": {"bar": "missed, with an error in a change of 23%, against a bar of 9% and 39% for predicting no change", "least_change_taken_as_resolved": "26%"}, "mean bond length": {"bar": "missed, with an error in a change of 2.7% among films, against a bar of 2% and 22% for predicting no change", "least_change_taken_as_resolved": "4%"}, "mean coordination number": {"bar": "missed, with an error in a change of 13% (15% among films), against a bar of 10% and 69% for predicting no change", "least_change_taken_as_resolved": "17%"}}}, "density_g_per_cm3": {"mean": 5.151, "standard_error": 0.062, "cells": 6}, "youngs_modulus_gpa": {"mean": 131.209, "standard_error": 5.478, "cells": 6}, "refractive_index": {"mean": 1.844, "standard_error": 0.018, "cells": 4}, "static_dielectric_constant": {"mean": 11.171, "standard_error": 0.466, "cells": 4}, "tauc_gap_ev": {"mean": 4.967, "standard_error": 0.099, "cells": 4}, "mean_coordination": {"mean": 4.94, "standard_error": 0.038, "cells": 6}, "mean_bond_length_angstrom": {"mean": 1.869, "standard_error": 0.004, "cells": 6}, "formation_energy_ev_per_atom": {"mean": -3.137, "standard_error": 0.003, "cells": 6}, "reuss_lower_bound_on_youngs_modulus_gpa": 123.373, "neighbours": {"Al": {"O": {"number": 4.609, "median_distance_angstrom": 1.813}}, "O": {"Al": {"number": 1.789, "median_distance_angstrom": 1.813}, "Ta": {"number": 0.954, "median_distance_angstrom": 1.975}}, "Ta": {"O": {"number": 5.708, "median_distance_angstrom": 1.975}}}, "spectrum": {"note": "Near and below the gap it includes the defect states that so fast a quench leaves.", "photon_energy_ev": [4.0, 4.5, 5.0, 5.5, 6.0, 6.5, 7.0, 7.5, 8.0], "epsilon_2": [0.0, 0.002, 0.047, 0.306, 0.953, 1.888, 2.625, 2.924, 2.837]}, "notes_on_the_results": {"remarks": ["HSE06's highest filled and lowest empty levels at Γ, which may be a defect's, lie 4.78, 4.67, 4.39, 4.92 eV apart in the cells. It puts the six levels on each side of the gap 1.14 eV further apart, on average, than r²SCAN does.", "Tauc's line is fitted to the cells' mean r²SCAN spectrum of independent electrons, raised by that much, where α is 30,000 to 200,000 cm⁻¹. α first reaches 10,000 cm⁻¹ at 5.15 eV and 100,000 cm⁻¹ at 5.95 eV.", "The cells' own indices are 1.892, 1.829, 1.845, 1.808, and those cells' mean density is 5.167 g/cm³."]}, "run_times": ["melt and quench on the learned potential PET-MAD-S 1.6, 4 runs (100 to 101 atoms): 6,204 to 6,573 s each on 4 vCPUs (AMD EPYC).", "r²SCAN+rVV10 relaxation in VASP, 6 runs (100 to 101 atoms): 258 to 634 s each on 16 vCPUs (AMD EPYC, Intel Xeon).", "r²SCAN response to a field in VASP, 4 runs (100 to 101 atoms): 658 to 1,404 s each on 16 vCPUs (AMD EPYC, Intel Xeon).", "r²SCAN+rVV10 force constants in VASP, 4 runs (100 to 101 atoms): 365 to 832 s each on 16 vCPUs (AMD EPYC, Intel Xeon).", "r²SCAN+rVV10 elastic constants in VASP, 6 runs (100 to 101 atoms): 589 to 1,358 s each on 16 vCPUs (AMD EPYC).", "HSE06 levels in VASP, 4 runs (100 to 101 atoms): 77 to 255 s each on 16 vCPUs (AMD EPYC, Intel Xeon).", "r²SCAN optical spectrum in VASP, 4 runs (100 to 101 atoms): 444 to 946 s each on 16 vCPUs (AMD EPYC, Intel Xeon).", "melt and quench on the learned potential PET-MAD-S 1.6 (with VASP's single points, to correct its pressure), 2 runs (101 atoms): 3,114 to 3,318 s each on 4 vCPUs (Intel Xeon)."]}